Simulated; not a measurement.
{"formula": "Cu6CrO8", "space_group": "Pm-3", "property": "magnetic ordering temperature, exchange couplings and magnons", "method": {"name": "r²SCAN linear response, with a classical Monte Carlo", "program": "The DFT code and UppASD 6.0.2"}, "notes": ["These values belong to the calculated collinear order, which may well not be the real one, and another order would have others.", "The spins are turned slightly, with all the electrons free to relax, and the energy is mapped on E = −Σ J e·e over pairs of unit vectors, so a positive J favours parallel spins.", "The response leaves out the U with which the crystal was relaxed.", "The model leaves out anisotropy, which can hold a collinear order against a small gain.", "The Curie–Weiss temperature is much rougher than an ordering temperature, and can have the wrong sign where couplings compete.", "A coupling's neighbours are the number of such pairs that an atom of its first site has, on average.", "The remaining notes are on the crystal's structure and ground state.", "In our tests on ten oxides and oxychlorides of divalent Cu, the gap in r²SCAN with a U missed measured ones by 0.4 eV on average, and was from 1.0 too narrow to 0.4 too wide.", "r²SCAN+U can choose the wrong magnetic order, or give one to a crystal that really has none."], "caution": "Some of these results are doubtful; see the notes after them.", "values": {"neel_temperature_K": null, "mean_field_temperature_K": null, "curie_weiss_temperature_K": -133, "model_keeps_the_order": false, "magnon_bandwidth_meV": null, "mean_spins_with_what_they_induce_μB": {"Cu": 0.75, "Cr": 2.05}, "chief_couplings": [{"pair": "Cu–Cu", "distance_Å": 2.68, "neighbours": 1, "spins": "opposed", "J_meV": -1.0}, {"pair": "Cu–Cu", "distance_Å": 2.72, "neighbours": 1, "spins": "parallel", "J_meV": -0.47}, {"pair": "Cu–Cu", "distance_Å": 3.31, "neighbours": 8, "spins": "half opposed", "J_meV": {"from": -10.0, "to": -3.3}}, {"pair": "Cu–Cu", "distance_Å": 5.04, "neighbours": 4, "spins": "half opposed", "J_meV": 0.6}, {"pair": "Cu–Cu", "distance_Å": 5.04, "neighbours": 4, "spins": "half opposed", "J_meV": 0.1}, {"pair": "Cu–Cu", "distance_Å": 5.07, "neighbours": 8, "spins": "half opposed", "J_meV": {"from": 0.0, "to": 1.3}}, {"pair": "Cu–Cu", "distance_Å": 5.4, "neighbours": 2, "spins": "opposed", "J_meV": -11.7}, {"pair": "Cu–Cu", "distance_Å": 5.4, "neighbours": 4, "spins": "opposed", "J_meV": -0.6}, {"pair": "Cu–Cu", "distance_Å": 6.03, "neighbours": 4, "spins": "parallel", "J_meV": {"from": -0.6, "to": 1.4}}, {"pair": "Cu–Cu", "distance_Å": 6.05, "neighbours": 1, "spins": "opposed", "J_meV": -2.9}, {"pair": "Cu–Cu", "distance_Å": 6.05, "neighbours": 1, "spins": "opposed", "J_meV": -1.0}, {"pair": "Cu–Cu", "distance_Å": 6.05, "neighbours": 2, "spins": "opposed", "J_meV": 0.1}, {"pair": "Cu–Cr", "distance_Å": 3.03, "neighbours": 1, "spins": "half opposed", "J_meV": -1.3}, {"pair": "Cu–Cr", "distance_Å": 3.03, "neighbours": 0.5, "spins": "parallel", "J_meV": 0.6}, {"pair": "Cu–Cr", "distance_Å": 3.03, "neighbours": 0.5, "spins": "opposed", "J_meV": 0.2}]}, "structure": {"cell": {"a": 5.404}, "sites": [["Cu", "6f", 0.2519, 0, 0.5], ["Cr", "1a", 0, 0, 0], ["O", "8i", 0.2263, 0.2263, 0.2263]], "relaxed_in": "r²SCAN+U (U = 3 eV on Cu and 1 eV on Cr)", "starting_structure": "a calculated one from the Alexandria database"}, "ground_state": {"method": "r²SCAN+U", "program": "dft", "energy_above_hull_meV_per_atom": 156, "magnetic_order": "antiferromagnetic"}, "notes_on_the_results": {"notes": ["In this calculation it is an insulator, with a gap of 0.42 eV. That is judged on a k-mesh, between whose points so narrow a gap may close. The moment on O (0.21 μB) counts as induced, and not as a spin. Induced moments are by Hirshfeld's partitioning.", "All of one atom's couplings add up to: Cu +49.8, Cr +2.89 meV. In such a sum each counts as positive where it favours this order. The model fades them out between 7 and 14 Å, and each sum is of the faded ones, though the chief couplings are given whole. Pairs that the crystal's symmetry relates have different couplings in this order, which no Heisenberg model on a rigid lattice would give. One cause may be that the order strains the cell, so that the pairs' lengths differ from those listed by up to 0.20 Å. The couplings are therefore averaged for all but the magnons, and then add up to: Cu +33.6, Cr +1.16 meV. In the model, parallel spins lie 45 meV per spin above this order, with the structure held.", "Cooled in UppASD, the model ends in a spiral or canted state, 2.0 meV per spin below this order. That gain is 12.1% of the cooled state's energy. In that state the Cu–Cu pairs at 3.31 Å that are parallel in this order have a mean cosine of −0.26, and the Cu–Cu pairs at 3.31 Å that are opposed in this order have a mean cosine of −0.26.", "In a classical Monte Carlo (UppASD) the cooled state orders at 63 K, against 151 K in mean field. Since that state isn't the collinear order that was calculated, neither of its temperatures is given as a value. Couplings from small turns may not hold so far from the calculated order, so they suggest only that turning some spins would lower it.", "The response is on a k-mesh of 98 points, with a smearing of 0.05 eV.", "With the same couplings, quantum spins that all had one S would have mean-field and Curie–Weiss temperatures (S + 1)/S times as large as these classical ones. But the model's moments differ in size, and if the real spins do too, no such factor holds.", "For Cr, Mn, Fe and Ni, r²SCAN's couplings are usually too strong (judging by Alaei et al., arXiv:2504.15764). Classical spins order too low, which partly hides that in the temperature.", "On Cu, r²SCAN's magnons are probably too high, as Sr₂CuO₂Cl₂'s are by nearly half.", "The remaining notes are on the crystal's structure and ground state.", "In its magnetic order, a distortion strains the crystal by up to 3.0% and shifts atoms by up to 0.09 Å, which is averaged out in the structure that is given."]}, "run_times": {"this_property": ["r²SCAN single point (30 atoms, 4×4×4 k-mesh, spin-polarised, light settings): 30 s on 16 vCPUs (AMD EPYC).", "r²SCAN single point with exchange couplings (30 atoms, 98 k-points, spin-polarised): 12 min on 16 vCPUs (Intel Xeon).", "UppASD, classical Heisenberg Monte Carlo temperature scan with the model's ground state and spin waves (14 spins and 3,572 couplings per cell, supercells of some thousands of spins): 8.3 min on 2 vCPUs (AMD EPYC).", "Together these used 3.6 vCPU-hours."]}}